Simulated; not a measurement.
{"formula": "Cu2AgAu3", "space_group": "P4/mmm", "property": "optical response and colour of a metal", "method": {"name": "r²SCAN", "program": "dft", "known_error": "In our tests on 21 metals, its reflectance near 633 nm missed the measured one by 4 percentage points in the median, but by 19 to 28 in copper, TiN and AuAl₂, and in an earlier test by 38 in VN."}, "notes": ["The spectrum is that of independent particles, without local fields or spin–orbit coupling. The free electrons' damping isn't calculated, but taken as 0.1 eV. The transitions between bands are smeared by 0.1 eV, and their lifetimes, which would smooth peaks and dips, are left out.", "A reflectance is a flat surface's at normal incidence, and the colour is that of its mirror reflection in daylight. They and ε are means over polarisations. The film is free-standing and has that mean ε, and the sunlight is AM1.5G. The sphere is far smaller than the wavelength, and a value for a range is a mean over photon energy.", "r²SCAN puts the filled d bands of Cu and Au too high, so any transitions from them begin too low, in a true metal by some tenths of an eV.", "The lowest plasmon is taken as the first energy at which ε₁ rises through zero with an ε₂ under 2, or under 5 if that zero is sharp."], "structure": {"cell": {"a": 2.878, "c": 11.208}, "sites": [["Cu", "2g", 0, 0, 0.3432], ["Ag", "1a", 0, 0, 0], ["Au", "1d", 0.5, 0.5, 0.5], ["Au", "2h", 0.5, 0.5, 0.1876]], "relaxed_in": "r²SCAN", "starting_structure": "a calculated one from the Alexandria database"}, "values": {"unscreened_plasma_energy_of_free_electrons_eV": 8.47, "least_unscreened_plasma_energy_over_polarisations_eV": 7.86, "polarisation_of_plasmon_and_onset": "across c", "lowest_plasmon_eV": null, "interband_onset_eV": null, "reflectance_percent": {"450 nm": 50, "550 nm": 62, "633 nm": 77, "650 nm": 81}, "permittivity_at_633_nm": {"ε1": -10, "ε2": 5.4}, "interband_ε2": {"0.5 eV": 26, "0.75 eV": 14, "1 eV": 8.7, "1.25 eV": 3.9, "1.5 eV": 2.1, "2 eV": 4.8, "3 eV": 7.1, "5 eV": 4.6}, "plasmonic_quality_−ε1/ε2_at_633_nm": 1.9, "colour_CIELAB": {"L*": 84, "a*": 6, "b*": 12, "C*": 13}, "sunlight_absorbed_by_an_opaque_piece_percent": 21, "daylight_through_a_10_nm_film_percent": 47, "width_of_hyperbolic_range_eV": 0.0, "absorption_of_a_small_sphere_in_water_um2_per_um3": {"400 to 700 nm": 31, "700 to 1350 nm": 1.1}, "mean_interband_ε2_from_800_to_2500_nm": 9.4}, "ground_state": {"method": "r²SCAN", "program": "dft", "energy_above_hull_meV_per_atom": 0, "magnetic_order": "none"}, "notes_on_the_results": {"notes": ["The free electrons' plasma energy is 8.47 eV (8.8 across c and 7.9 along c). The plasmon is given for light polarised across c, where the crystal conducts best. That polarisation's ε₁ first rises through zero at 6.59 eV, but with an ε₂ of 3.5 that is too damped to count as a plasmon. With such a loss a zero counts only if its width is under a fifth of its energy, and this one's width is more than that energy. That polarisation has no plasmon up to 23 eV.", "Up to 8 eV, the mean ε₂ of the transitions between bands has a local peak of 8.0 at 3.3 eV. For light polarised across c, the ε₂ of the transitions between bands is already over 1 at 0.3 eV, the lowest energy that is looked at, so no onset is given.", "At 633 nm, depending on the polarisation, it reflects 79% across c and 72% along c, a contrast of 7 points.", "The absorption of a small sphere of it in water has no strong, clear peak between 0.5 and 5 eV, but rises to 81 μm² per μm³ by 5 eV. The sphere's plasmon needs ε₁ near −3.5 and a small ε₂.", "From 5.78 eV to 6.59 eV, ε₁ is negative for one polarisation and positive for another, and that is the widest of several such stretches. But to count as hyperbolic it has to be larger in size than ε₂ in both, and no such range is 0.05 eV wide. Within that stretch it comes nearest at 6.14 eV, where ε is −0.26 + 3.8i across c and 0.26 + 3.9i along c."]}, "run_times": {"this_property": ["r²SCAN single point with independent-particle optics (6 atoms, 676 k-points, 338-point k-mesh for the optics, 89 bands, k·p interpolation between the k-points): 1.7 min on 4 vCPUs (AMD EPYC)."]}}